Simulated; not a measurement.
{"formula": "LiBr", "space_group": "P6_3mc", "property": "large polarons", "method": {"name": "r²SCAN, by Fröhlich's model and Feynman's solution of it, from the band masses, the Born charges and the vibrations at Γ", "program": "dft", "known_error": "In our tests on six simple semiconductors and halides, the electrons' coupling lay within 20% of the value that follows from measurements in five (listed by Devreese, arXiv:cond-mat/0004497) and was half of it in CuCl (whose measured phonon we took from memory), and holes, edges of d or f bands and compounds of Pb, Bi or Po weren't tested."}, "notes": ["Spin–orbit coupling is left out. Where an edge is made of the levels of Br, other than s levels, it can change that carrier's mass severalfold, and the other values change with the mass.", "Masses are in electron masses, at the polar phonons' energy from each band edge, and α is the Fröhlich coupling. The model leaves out short-range forces, which can trap a carrier whatever its α.", "The remaining notes are on the crystal's structure and ground state.", "The gap of a halide in r²SCAN is typically 25 to 35% too narrow, by our tests."], "structure": {"cell": {"a": 4.157, "c": 6.688}, "sites": [["Li", "2b", "1/3", "2/3", 0], ["Br", "2b", "1/3", "2/3", 0.3794]], "relaxed_in": "r²SCAN", "starting_structure": "a calculated one from the Materials Cloud three-dimensional crystals database, as copied in the data set Massive Atomic Diversity"}, "values": {"electron_frohlich_coupling": 1.77, "electron_polaron_binding_meV": 85, "electron_polaron_mass_m_e": 0.59, "hole_frohlich_coupling": 3.79, "hole_polaron_binding_meV": 188, "hole_polaron_mass_m_e": null, "mean_longitudinal_polar_phonon_meV": 47}, "ground_state": {"method": "r²SCAN", "program": "dft", "energy_above_hull_meV_per_atom": 0, "magnetic_order": "none"}, "notes_on_the_results": {"notes": ["ε∞ is 2.65 and ε₀ is 4.65, and 1/ε∞ − 1/ε₀, as a mean over directions, is 0.162. The longitudinal polar modes that screen most lie at about 47 meV.", "Electrons, at Γ: the conductivity mass is 0.42, and α uses ⟨√m⟩² = 0.41. Summed over the polar modes, α is 1.77, and with a mean phonon of 47 meV the length √(ħ/2mω) is 14.0 Å. The polaron is bound by 85.0 meV, and its mass is 0.59.", "Holes, at Γ: the conductivity mass is 1.8, and α uses ⟨√m⟩² = 1.9. Summed over the polar modes, α is 3.79, and with a mean phonon of 47 meV the length √(ħ/2mω) is 6.5 Å. The polaron is bound by 188 meV, and its mass is 5.4. With the band's anisotropy, the coupling adds to the polaron's mass, to first order, as α = 4.82 would in a round band. By direction and band, the masses run from about 0.50 to 3.7 or more, so one mass stands for them only roughly. The band is no ellipsoid, and by a rough estimate its warping could change the polaron's mass by over a fifth. So the polaron's mass counts as no value.", "Each band within 0.12 eV of an edge is calculated out to 0.4 Å⁻¹ from it, and interpolated smoothly between the calculated directions. The conductivity mass is from the carriers' mean squared speed in those bands, by Boltzmann's weights. Their kT is set to two fifths of the phonons' energy, so that a parabolic band's current would be carried at that energy.", "For the coupling and the range of masses, a band is taken as a parabola in each direction, which understates α and the polaron's mass where it flattens further out. Where it doesn't reach the phonons' energy, the parabola is fitted where it comes nearest to that, and is rough. In the coupling, a split-off band counts by its Boltzmann factor at 300 K, or is left out if it's over 0.04 eV away and flat in some direction. A polaron's mass is the conductivity mass times the factor that Feynman's whole solution gives for the ellipsoid that best fits its band."]}, "run_times": {"this_property": ["r²SCAN DFPT Γ-point phonons, permittivity and Born charges with their ground state (4 atoms, 144 k-points, further k-points of its own for the field's response): 9 s on 4 vCPUs (AMD EPYC).", "r²SCAN single point with band energies (4 atoms, 144 k-points, bands at 42 k-points): 7 s on 4 vCPUs (Intel Xeon).", "Together these used 64 vCPU-seconds."]}}